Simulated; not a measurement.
{"formula": "Sr(OH)Cl", "space_group": "P6_3mc", "property": "electronic permittivity and Born charges", "method": {"name": "HSE06 perturbation theory, with the ions held, on the structure from r²SCAN", "program": "dft", "known_error": "In our tests of HSE06 on 19 crystals without moments, the electronic permittivity was typically 2% from the measured one, and at worst 35% too low, but no tested crystal was molecular or hydrogen-bonded."}, "notes": ["The indices and the reflectance, at normal incidence, hold well below the gap and above the vibrations, and the polarisability is by Clausius and Mossotti's relation. A single permittivity is a mean over directions, and the single index and the reflectance follow from the mean electronic permittivity. The principal indices are listed lowest first, and the birefringence is their spread.", "Tensors have x along a and y in the plane of a and b, and a Born tensor is that of the atom at its site's listed position, with a row for each direction of the field.", "The structure's stability wasn't tested in HSE06.", "The remaining notes are on the crystal's structure and ground state.", "The gap in r²SCAN is typically 20 to 30% too narrow, by our tests."], "values": {"electronic_permittivity": 2.57, "refractive_index": 1.6, "principal_refractive_indices": [1.597, 1.608, 1.608], "birefringence": 0.011, "reflectance_below_the_gap": 0.054, "electronic_polarisability_Å3_per_formula_unit": 6.1, "electronic_permittivity_tensor": [[2.59, 0, 0], [0, 2.59, 0], [0, 0, 2.55]], "born_charges_e": [{"site": "Sr", "mean": 2.36, "tensor": [[2.41, 0, 0], [0, 2.41, 0], [0, 0, 2.25]]}, {"site": "O", "mean": -1.54, "tensor": [[-1.7, 0, 0], [0, -1.7, 0], [0, 0, -1.2]]}, {"site": "H", "mean": 0.35, "tensor": [[0.39, 0, 0], [0, 0.39, 0], [0, 0, 0.26]]}, {"site": "Cl", "mean": -1.16, "tensor": [[-1.09, 0, 0], [0, -1.09, 0], [0, 0, -1.31]]}]}, "structure": {"cell": {"a": 4.152, "c": 9.944}, "sites": [["Sr", "2b", "1/3", "2/3", 0], ["O", "2a", 0, 0, 0.066], ["H", "2a", 0, 0, 0.1631], ["Cl", "2b", "1/3", "2/3", 0.3124]], "relaxed_in": "r²SCAN", "starting_structure": "a calculated one from the Materials Project"}, "ground_state": {"method": "r²SCAN", "program": "dft", "energy_above_hull_meV_per_atom": 0, "magnetic_order": "none"}, "run_times": {"this_property": ["HSE06 single point (8 atoms, 32 k-points): 6 s on 16 vCPUs (AMD EPYC).", "HSE06 DFPT permittivity and Born charges with their ground state (8 atoms, 32 k-points, further k-points of its own for the field's response): 21 s on 16 vCPUs (AMD EPYC).", "Together these used 7.2 vCPU-minutes."]}}